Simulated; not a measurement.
{"material": "ZrN on ZnO(10-10)", "family": "contacts to zinc oxide and gallium oxide", "design": {"semiconductor": "ZnO", "face": "(10-10)", "contact": "ZrN"}, "name": "ZrN on ZnO(10-10)", "semiconductor": "ZnO", "semiconductor_face": "(10-10)", "contact": "ZrN", "contact_structure": "rock salt", "contact_space_group": "Fm-3m", "spin": "none, so any magnetic order is left out", "terminating_element": null, "segregated_element": null, "method": "Periodic cells of alternating semiconductor and contact, each with two interfaces and its own orientation of the contact, which takes the strain. The learned potential PET-MAD chose each cell's endings and arrangement. Our DFT code then relaxed all but the semiconductor's middle in r²SCAN (PAW, 480 eV). A barrier joins r²SCAN's Fermi level to the bulk's HSE06 band edges through the electrostatic potential in that middle, with spin–orbit coupling in the valence edge. It and the interface energy are means of the cell's two interfaces. The interface energy is against the bulk semiconductor and the strained contact, whose strain energy is the learned potential's, at the chemical potentials given, which are in the middle of any range that is left free, and against the pure element for any added atoms. That with no reservoir has each cell at the potentials that favour it least, of those that the two crystals allow. A relaxation has settled once its forces are under 0.12 eV/Å and the next step promises under 0.03 eV, or once they are under 0.35 eV/Å and two steps have gained under 0.03 eV.", "check_against_measurements": {"summary": "This method failed its comparison with measurements on such contacts. Against published electron barriers of 28 contacts on ZnO and β-Ga₂O₃, it was 0.57 eV off (root mean square), and 0.28 eV too low on average. The difference between two contacts was 0.75 eV off, which is worse than the 0.25 eV of predicting none, as it makes barriers vary with the metal far more than measured ones do. Compounds and interface energies are unchecked. That comparison came before the search was made to favour stoichiometric faces, and a rerun of most of its cases was still worse than predicting none. The calculated gaps of ZnO and β-Ga₂O₃ are only 2.50 and 4.19 eV, against a measured 3.35 (as quoted in Allen's thesis, University of Canterbury, 2008) and 4.88 (as quoted by Mock et al., Physical Review B 96, 245205, 2017), so hole barriers are probably too low. So these values are this method's, and aren't known to be a real contact's.", "properties": {}}, "notes": ["every interface is clean and at 0 K; the search lets the outer 3 to 4 Å of each crystal mix, which for a reactive metal can take up most or all of the contact, as that may be only 11 Å thick", "the search is short and can miss the lowest arrangement, and the barriers have no image lowering or band bending", "the k-mesh is shifted to leave out the zone's centre, so states at a band's very edge aren't sampled; a negative barrier means that the Fermi level lies in the band, and its size is rough", "VASP supplied the band edges' small steps from the k-mesh to the true extrema, and the spin–orbit shift", "in choosing the cells, any more or less O than a stoichiometric face has was priced at whichever end of the semiconductor's range of chemical potentials favours it least"], "caution": "Some of these results are doubtful; see the notes after them.", "electron_barrier_eV": -0.13, "hole_barrier_eV": 2.63, "hse06_band_gap_eV": 2.5, "interface_energy_J_per_m2": -1.3, "interface_energy_with_no_reservoir_J_per_m2": 1.32, "values_are": "means over the cells", "cells_without_a_result": 0, "barrier_standard_error_eV": 0.19, "barrier_standard_error_is": "from the 0.27 eV by which such a contact's cells usually scatter", "chemical_potentials_against_the_elements_eV": {"Zn": -1.64, "O": -1.64, "Zr": -1.94, "N": -1.94}, "cells": [{"contact_face": "(111)", "contact_strains_percent": [-0.1, -7.0], "area_angstrom2": 33.8, "formula": "N16O37Zn31Zr21", "electron_barrier_eV": -0.05, "hole_barrier_eV": 2.55, "interface_energy_J_per_m2": -2.65, "k_mesh": [6, 6, 1], "largest_force_eV_per_angstrom": 0.069, "relaxation_settled": true, "thickest_mixed_layer_angstrom": 1.4, "contact_atoms": 37, "contact_atoms_over_3.6_angstrom_from_the_semiconductors": 20, "structure_from_the_learned_potential": {"lattice_angstrom": [[3.239, 5.226, 0.0], [-3.239, 5.226, 0.0], [1.816, 1.907, 37.435]], "species": ["Zr", "Zr", "Zr", "Zr", "N", "N", "N", "N", "Zr", "Zr", "Zr", "Zr", "O", "O", "O", "O", "Zr", "Zn", "O", "Zn", "Zn", "Zn", "Zn", "O", "O", "O", "O", "Zn", "Zn", "Zn", "O", "Zn", "O", "Zn", "O", "Zn", "O", "Zn", "O", "Zn", "O", "Zn", "O", "Zn", "O", "Zn", "O", "Zn", "O", "Zn", "O", "Zn", "O", "Zn", "O", "Zn", "O", "Zn", "O", "Zn", "O", "Zn", "Zn", "O", "O", "Zn", "Zn", "O", "O", "O", "O", "Zn", "Zn", "Zn", "Zn", "O", "O", "O", "O", "O", "O", "Zr", "Zr", "Zr", "Zr", "N", "N", "N", "N", "Zr", "Zr", "Zr", "Zr", "N", "N", "N", "N", "Zr", "Zr", "Zr", "Zr", "N", "N", "N", "N"], "cartesian_positions_angstrom": [[-0.192, 3.604, -16.14], [-1.814, 6.224, -16.133], [-0.201, 8.829, -16.132], [1.422, 6.216, -16.126], [-1.812, 4.45, -14.801], [-0.186, 1.844, -14.778], [1.426, 4.437, -14.77], [-0.201, 7.071, -14.766], [-0.224, 5.315, -13.416], [3.065, 5.32, -13.408], [1.432, 7.962, -13.388], [1.408, 2.721, -13.324], [-1.811, 4.563, -12.09], [-0.329, 1.791, -12.064], [1.434, 4.49, -12.019], [-0.041, 7.001, -12.012], [1.335, 6.088, -10.737], [-2.014, 5.216, -10.141], [-0.126, 5.558, -9.488], [0.535, 8.196, -9.137], [-0.233, 2.253, -9.067], [-0.021, 10.477, -7.607], [-0.006, 5.21, -7.525], [0.028, 3.231, -7.443], [-0.015, 8.503, -7.333], [1.624, 5.848, -6.605], [-1.637, 5.824, -6.606], [-1.618, 7.797, -6.484], [1.634, 7.827, -6.447], [1.621, 5.233, -4.666], [1.616, 3.255, -4.669], [-1.623, 5.249, -4.67], [-1.615, 3.268, -4.65], [0.0, 2.62, -3.74], [0.0, 0.64, -3.74], [0.0, 7.846, -3.74], [0.0, 5.866, -3.74], [0.0, 0.008, -1.87], [0.0, 8.479, -1.87], [0.0, 5.233, -1.87], [0.0, 3.253, -1.87], [1.619, 2.62, -0.935], [-1.619, 5.866, -0.935], [-1.619, 2.62, -0.935], [1.619, 5.866, -0.935], [-1.619, 5.233, 0.935], [-1.619, 3.253, 0.935], [1.619, 5.233, 0.935], [1.619, 3.253, 0.935], [0.0, 7.846, 1.87], [0.0, 5.866, 1.87], [0.0, 2.62, 1.87], [0.0, 0.64, 1.87], [0.0, 5.233, 3.74], [0.0, 3.253, 3.74], [0.0, 0.008, 3.74], [0.0, 8.479, 3.74], [-1.619, 2.608, 4.635], [1.619, 5.856, 4.695], [1.619, 2.608, 4.635], [-1.62, 5.856, 4.695], [1.619, 5.216, 6.55], [-1.62, 5.216, 6.55], [-1.618, 3.237, 6.521], [1.621, 3.237, 6.522], [0.001, 2.575, 7.377], [0.002, 7.801, 7.377], [0.0, 0.604, 7.526], [-0.0, 5.83, 7.526], [0.003, 8.446, 9.281], [0.002, 3.22, 9.281], [0.0, 10.417, 9.393], [0.002, 5.191, 9.393], [-1.617, 7.753, 10.038], [1.621, 7.75, 10.039], [-1.618, 5.812, 10.333], [1.62, 5.811, 10.334], [0.004, 4.7, 12.033], [0.002, 9.926, 12.033], [-1.616, 7.687, 12.079], [1.623, 7.685, 12.08], [-1.617, 5.713, 12.6], [1.622, 5.713, 12.612], [0.003, 8.318, 13.349], [0.003, 3.092, 13.349], [0.005, 6.463, 14.31], [0.005, 1.237, 14.311], [1.623, 4.018, 14.446], [-1.616, 4.018, 14.446], [0.002, 4.79, 15.828], [0.003, 10.016, 15.828], [-1.617, 7.379, 15.833], [1.621, 7.379, 15.834], [0.004, 8.221, 17.19], [1.623, 5.619, 17.202], [-1.616, 5.62, 17.202], [0.004, 2.995, 17.189], [0.002, 1.226, 18.544], [-1.617, 3.835, 18.547], [1.62, 3.835, 18.547], [0.002, 6.451, 18.543], [-1.616, 7.289, 19.94], [0.003, 4.676, 19.938], [0.004, 9.903, 19.931], [1.623, 7.289, 19.937]]}, "structure_relaxed_in_r2scan": {"lattice_angstrom": [[3.239, 5.226, 0.0], [-3.239, 5.226, 0.0], [1.826, 1.964, 37.408]], "species": ["Zr", "Zr", "Zr", "Zr", "N", "N", "N", "N", "Zr", "Zr", "Zr", "Zr", "O", "O", "O", "O", "Zr", "Zn", "O", "Zn", "Zn", "Zn", "Zn", "O", "O", "O", "O", "Zn", "Zn", "Zn", "O", "Zn", "O", "Zn", "O", "Zn", "O", "Zn", "O", "Zn", "O", "Zn", "O", "Zn", "O", "Zn", "O", "Zn", "O", "Zn", "O", "Zn", "O", "Zn", "O", "Zn", "O", "Zn", "O", "Zn", "O", "Zn", "Zn", "O", "O", "Zn", "Zn", "O", "O", "O", "O", "Zn", "Zn", "Zn", "Zn", "O", "O", "O", "O", "O", "O", "Zr", "Zr", "Zr", "Zr", "N", "N", "N", "N", "Zr", "Zr", "Zr", "Zr", "N", "N", "N", "N", "Zr", "Zr", "Zr", "Zr", "N", "N", "N", "N"], "cartesian_positions_angstrom": [[-0.201, 3.605, -16.117], [-1.829, 6.227, -16.114], [-0.212, 8.834, -16.105], [1.414, 6.22, -16.095], [-1.825, 4.449, -14.807], [-0.199, 1.845, -14.779], [1.406, 4.438, -14.799], [-0.217, 7.068, -14.791], [-0.237, 5.308, -13.443], [3.048, 5.318, -13.442], [1.417, 7.958, -13.426], [1.4, 2.72, -13.361], [-1.834, 4.578, -12.112], [-0.381, 1.768, -12.065], [1.412, 4.541, -12.104], [-0.054, 6.995, -12.069], [1.285, 6.112, -10.72], [-2.01, 5.099, -10.16], [-0.076, 5.363, -9.49], [0.238, 8.274, -9.184], [-0.303, 2.449, -9.063], [0.051, 10.531, -7.658], [0.023, 5.24, -7.516], [0.014, 3.275, -7.34], [-0.003, 8.56, -7.272], [1.667, 5.873, -6.615], [-1.601, 5.866, -6.58], [-1.611, 7.835, -6.479], [1.62, 7.847, -6.451], [1.627, 5.24, -4.71], [1.617, 3.269, -4.626], [-1.623, 5.246, -4.694], [-1.618, 3.271, -4.616], [0.0, 2.62, -3.74], [0.0, 0.64, -3.74], [0.0, 7.846, -3.74], [0.0, 5.866, -3.74], [0.0, 0.008, -1.87], [0.0, 8.479, -1.87], [0.0, 5.233, -1.87], [0.0, 3.253, -1.87], [1.619, 2.62, -0.935], [-1.619, 5.866, -0.935], [-1.619, 2.62, -0.935], [1.619, 5.866, -0.935], [-1.619, 5.233, 0.935], [-1.619, 3.253, 0.935], [1.619, 5.233, 0.935], [1.619, 3.253, 0.935], [0.0, 7.846, 1.87], [0.0, 5.866, 1.87], [0.0, 2.62, 1.87], [0.0, 0.64, 1.87], [0.0, 5.233, 3.74], [0.0, 3.253, 3.74], [0.0, 0.008, 3.74], [0.0, 8.479, 3.74], [-1.619, 2.605, 4.649], [1.619, 5.852, 4.684], [1.619, 2.605, 4.649], [-1.619, 5.852, 4.684], [1.62, 5.206, 6.558], [-1.619, 5.206, 6.558], [-1.619, 3.226, 6.518], [1.62, 3.226, 6.518], [0.001, 2.565, 7.406], [0.001, 7.791, 7.406], [0.001, 0.594, 7.5], [0.0, 5.82, 7.5], [0.001, 8.431, 9.281], [0.001, 3.205, 9.281], [0.001, 10.406, 9.412], [0.002, 5.18, 9.412], [-1.618, 7.731, 10.062], [1.621, 7.732, 10.063], [-1.618, 5.799, 10.301], [1.62, 5.8, 10.3], [0.003, 4.714, 12.032], [0.001, 9.94, 12.032], [-1.618, 7.658, 12.092], [1.622, 7.658, 12.093], [-1.618, 5.701, 12.684], [1.62, 5.702, 12.689], [0.001, 8.326, 13.342], [0.002, 3.101, 13.344], [0.0, 6.482, 14.31], [0.004, 1.26, 14.315], [1.622, 4.055, 14.416], [-1.62, 4.053, 14.417], [0.003, 4.796, 15.825], [0.001, 10.023, 15.827], [-1.616, 7.396, 15.857], [1.62, 7.396, 15.857], [0.004, 8.261, 17.215], [1.62, 5.636, 17.197], [-1.62, 5.633, 17.192], [-0.004, 3.036, 17.211], [-0.001, 1.272, 18.536], [-1.623, 3.887, 18.53], [1.62, 3.886, 18.522], [-0.001, 6.496, 18.522], [-1.624, 7.343, 19.94], [-0.001, 4.714, 19.927], [0.002, 9.941, 19.922], [1.62, 7.343, 19.94]]}}, {"contact_face": "(311)", "contact_strains_percent": [-0.1, -2.8], "area_angstrom2": 67.7, "formula": "N36O67Zn65Zr35", "electron_barrier_eV": -0.21, "hole_barrier_eV": 2.71, "interface_energy_J_per_m2": 0.05, "rough_electron_barriers_at_the_semiconductors_upper_and_lower_faces_from_the_field_in_its_middle_eV": [-0.07, -0.36], "k_mesh": [4, 4, 1], "largest_force_eV_per_angstrom": 0.098, "relaxation_settled": true, "thickest_mixed_layer_angstrom": 0.6, "contact_atoms": 71, "contact_atoms_over_3.6_angstrom_from_the_semiconductors": 38, "structure_from_the_learned_potential": {"lattice_angstrom": [[6.478, 0.0, 0.0], [0.0, 10.451, 0.0], [0.721, -2.183, 36.463]], "species": ["Zr", "Zr", "Zr", "Zr", "N", "N", "N", "N", "Zr", "Zr", "Zr", "Zr", "N", "N", "N", "N", "O", "O", "Zr", "Zr", "O", "O", "Zr", "Zn", "Zn", "O", "O", "O", "Zn", "Zn", "Zn", "Zn", "O", "Zn", "O", "O", "Zn", "O", "Zn", "O", "O", "O", "O", "Zn", "Zn", "Zn", "Zn", "Zn", "O", "Zn", "O", "Zn", "O", "Zn", "O", "Zn", "O", "Zn", "O", "Zn", "O", "Zn", "O", "Zn", "O", "Zn", "O", "Zn", "O", "Zn", "O", "Zn", "O", "Zn", "O", "Zn", "O", "Zn", "O", "Zn", "O", "Zn", "O", "Zn", "O", "Zn", "O", "Zn", "O", "Zn", "O", "Zn", "O", "Zn", "O", "Zn", "O", "Zn", "O", "Zn", "O", "Zn", "O", "Zn", "O", "Zn", "O", "Zn", "O", "Zn", "O", "Zn", "Zn", "Zn", "Zn", "O", "O", "O", "O", "Zn", "Zn", "Zn", "Zn", "O", "O", "O", "O", "Zn", "Zn", "Zn", "Zn", "O", "O", "O", "O", "Zn", "Zn", "Zn", "Zn", "O", "O", "O", "O", "Zn", "Zn", "Zn", "Zn", "O", "O", "O", "O", "N", "N", "N", "N", "Zr", "Zr", "Zr", "Zr", "N", "N", "N", "N", "Zr", "Zr", "Zr", "Zr", "N", "N", "N", "N", "Zr", "Zr", "Zr", "Zr", "N", "N", "N", "N", "Zr", "Zr", "Zr", "Zr", "N", "N", "N", "N", "Zr", "Zr", "Zr", "Zr", "N", "N", "N", "N", "Zr", "Zr", "Zr", "Zr", "N", "N", "N", "N"], "cartesian_positions_angstrom": [[1.716, 0.684, -13.969], [0.09, 5.883, -13.972], [3.329, 5.872, -13.963], [4.951, 0.668, -13.887], [4.952, 7.314, -13.385], [3.337, 2.096, -13.279], [0.085, 2.093, -13.271], [1.716, 7.275, -13.228], [4.943, 3.43, -12.547], [1.702, 3.429, -12.548], [3.389, 8.65, -12.521], [0.075, 8.682, -12.52], [1.75, 10.023, -12.054], [4.958, 10.005, -12.016], [0.119, 4.915, -12.01], [3.279, 4.905, -12.004], [6.329, 7.419, -10.867], [3.573, 7.432, -10.802], [1.672, 6.059, -10.774], [4.969, 5.761, -10.607], [1.698, 2.56, -10.478], [4.91, 3.36, -10.389], [1.73, 0.492, -10.295], [5.266, 0.234, -10.178], [3.195, 3.327, -9.42], [0.176, 5.477, -9.371], [3.454, 0.158, -9.357], [3.191, 5.38, -9.346], [0.462, 8.536, -9.313], [6.289, 2.451, -9.326], [2.826, 8.366, -9.231], [6.444, 0.088, -7.614], [6.463, 3.19, -7.532], [0.037, 5.176, -7.461], [3.221, 3.208, -7.493], [6.426, 8.503, -7.441], [3.225, 5.249, -7.352], [3.273, 8.432, -7.377], [3.278, 10.425, -7.311], [1.592, 0.605, -6.594], [4.895, 5.816, -6.553], [4.907, 0.639, -6.538], [1.6, 5.865, -6.512], [1.6, 2.595, -6.551], [4.846, 2.624, -6.534], [1.577, 7.842, -6.506], [4.888, 7.791, -6.496], [4.867, -0.004, -4.636], [4.858, 8.473, -4.668], [4.862, 5.225, -4.637], [4.857, 3.247, -4.692], [1.612, 0.012, -4.654], [1.618, 8.489, -4.672], [1.617, 5.216, -4.627], [1.618, 3.234, -4.707], [3.239, 7.846, -3.74], [3.239, 5.866, -3.74], [3.239, 2.62, -3.74], [3.239, 0.64, -3.74], [6.478, 7.846, -3.74], [6.478, 5.866, -3.74], [6.478, 2.62, -3.74], [6.478, 0.64, -3.74], [6.478, 0.008, -1.87], [6.478, 8.479, -1.87], [6.478, 5.233, -1.87], [6.478, 3.253, -1.87], [3.239, 0.008, -1.87], [3.239, 8.479, -1.87], [3.239, 5.233, -1.87], [3.239, 3.253, -1.87], [4.858, 7.846, -0.935], [4.858, 5.866, -0.935], [4.858, 2.62, -0.935], [4.858, 0.64, -0.935], [1.619, 7.846, -0.935], [1.619, 5.866, -0.935], [1.619, 2.62, -0.935], [1.619, 0.64, -0.935], [1.619, 0.008, 0.935], [1.619, 8.479, 0.935], [1.619, 5.233, 0.935], [1.619, 3.253, 0.935], [4.858, 0.008, 0.935], [4.858, 8.479, 0.935], [4.858, 5.233, 0.935], [4.858, 3.253, 0.935], [6.478, 7.846, 1.87], [6.478, 5.866, 1.87], [6.478, 2.62, 1.87], [6.478, 0.64, 1.87], [3.239, 7.846, 1.87], [3.239, 5.866, 1.87], [3.239, 2.62, 1.87], [3.239, 0.64, 1.87], [3.239, 0.008, 3.74], [3.239, 8.479, 3.74], [3.239, 5.233, 3.74], [3.239, 3.253, 3.74], [6.478, 0.008, 3.74], [6.478, 8.479, 3.74], [6.478, 5.233, 3.74], [6.478, 3.253, 3.74], [1.618, 7.842, 4.651], [1.62, 5.862, 4.682], [1.62, 2.617, 4.651], [1.618, 0.636, 4.683], [4.857, 7.842, 4.651], [4.859, 5.862, 4.682], [4.859, 2.617, 4.651], [4.857, 0.636, 4.683], [1.607, 10.433, 6.521], [4.872, 5.208, 6.52], [4.845, 10.433, 6.521], [1.633, 5.208, 6.52], [4.827, 8.455, 6.542], [1.655, 3.23, 6.542], [4.894, 3.23, 6.542], [1.588, 8.455, 6.542], [0.037, 2.588, 7.439], [3.276, 2.588, 7.439], [6.445, 7.814, 7.439], [3.206, 7.814, 7.439], [6.465, 0.606, 7.488], [3.226, 0.606, 7.488], [0.014, 5.832, 7.488], [3.252, 5.832, 7.487], [0.052, 5.162, 9.3], [3.29, 5.162, 9.3], [6.43, 10.388, 9.301], [3.191, 10.388, 9.301], [3.353, 3.192, 9.338], [0.114, 3.192, 9.338], [6.372, 8.418, 9.338], [3.133, 8.418, 9.338], [4.763, 7.797, 10.261], [1.525, 7.797, 10.261], [4.962, 2.571, 10.261], [1.723, 2.571, 10.261], [4.825, 0.579, 10.311], [1.586, 0.579, 10.311], [1.656, 5.805, 10.31], [4.895, 5.805, 10.31], [2.108, 5.174, 12.053], [5.347, 5.174, 12.053], [1.137, 10.401, 12.055], [4.376, 10.401, 12.055], [5.446, 3.275, 12.043], [2.207, 3.276, 12.043], [4.286, 8.502, 12.044], [1.048, 8.502, 12.044], [2.456, 6.242, 13.572], [5.695, 6.242, 13.572], [4.024, 1.016, 13.573], [0.785, 1.016, 13.573], [5.65, 2.406, 13.825], [2.412, 2.407, 13.825], [0.834, 7.632, 13.825], [4.073, 7.632, 13.825], [4.039, 3.677, 14.842], [0.8, 3.677, 14.842], [2.443, 8.903, 14.844], [5.682, 8.904, 14.842], [4.047, 10.366, 15.425], [0.809, 10.366, 15.425], [2.433, 5.141, 15.424], [5.672, 5.141, 15.423], [4.055, 6.536, 16.14], [0.816, 6.537, 16.14], [2.43, 1.308, 16.144], [5.669, 1.308, 16.145], [2.435, 7.941, 16.906], [5.673, 7.943, 16.903], [4.048, 2.716, 16.903], [0.809, 2.716, 16.903], [5.671, 4.166, 17.537], [2.433, 4.165, 17.538], [0.814, 9.392, 17.538], [4.055, 9.392, 17.539], [4.049, 5.568, 18.309], [0.815, 5.569, 18.309], [5.67, 0.34, 18.316], [2.431, 0.337, 18.318], [0.814, 1.78, 18.966], [4.052, 1.781, 18.966], [2.434, 7.007, 18.984], [5.673, 7.014, 18.964], [5.67, 3.207, 19.681], [2.431, 3.21, 19.682], [0.814, 8.441, 19.686], [4.051, 8.44, 19.686], [2.434, 9.857, 20.413], [5.672, 9.848, 20.431], [4.054, 4.637, 20.406], [0.815, 4.64, 20.402], [0.808, 0.857, 21.05], [4.053, 0.857, 21.05], [2.434, 6.082, 21.056], [5.672, 6.089, 21.035], [4.06, 7.481, 21.852], [0.815, 7.484, 21.851], [5.671, 2.25, 21.866], [2.432, 2.246, 21.858]]}, "structure_relaxed_in_r2scan": {"lattice_angstrom": [[6.478, 0.0, 0.0], [0.0, 10.451, 0.0], [0.717, -2.206, 36.445]], "species": ["Zr", "Zr", "Zr", "Zr", "N", "N", "N", "N", "Zr", "Zr", "Zr", "Zr", "N", "N", "N", "N", "O", "O", "Zr", "Zr", "O", "O", "Zr", "Zn", "Zn", "O", "O", "O", "Zn", "Zn", "Zn", "Zn", "O", "Zn", "O", "O", "Zn", "O", "Zn", "O", "O", "O", "O", "Zn", "Zn", "Zn", "Zn", "Zn", "O", "Zn", "O", "Zn", "O", "Zn", "O", "Zn", "O", "Zn", "O", "Zn", "O", "Zn", "O", "Zn", "O", "Zn", "O", "Zn", "O", "Zn", "O", "Zn", "O", "Zn", "O", "Zn", "O", "Zn", "O", "Zn", "O", "Zn", "O", "Zn", "O", "Zn", "O", "Zn", "O", "Zn", "O", "Zn", "O", "Zn", "O", "Zn", "O", "Zn", "O", "Zn", "O", "Zn", "O", "Zn", "O", "Zn", "O", "Zn", "O", "Zn", "O", "Zn", "Zn", "Zn", "Zn", "O", "O", "O", "O", "Zn", "Zn", "Zn", "Zn", "O", "O", "O", "O", "Zn", "Zn", "Zn", "Zn", "O", "O", "O", "O", "Zn", "Zn", "Zn", "Zn", "O", "O", "O", "O", "Zn", "Zn", "Zn", "Zn", "O", "O", "O", "O", "N", "N", "N", "N", "Zr", "Zr", "Zr", "Zr", "N", "N", "N", "N", "Zr", "Zr", "Zr", "Zr", "N", "N", "N", "N", "Zr", "Zr", "Zr", "Zr", "N", "N", "N", "N", "Zr", "Zr", "Zr", "Zr", "N", "N", "N", "N", "Zr", "Zr", "Zr", "Zr", "N", "N", "N", "N", "Zr", "Zr", "Zr", "Zr", "N", "N", "N", "N"], "cartesian_positions_angstrom": [[1.715, 0.716, -13.976], [0.099, 5.906, -13.97], [3.328, 5.881, -13.97], [4.947, 0.696, -13.9], [4.957, 7.364, -13.411], [3.346, 2.146, -13.34], [0.088, 2.133, -13.314], [1.708, 7.331, -13.252], [4.953, 3.426, -12.55], [1.715, 3.416, -12.521], [3.382, 8.667, -12.535], [0.071, 8.738, -12.463], [1.754, 10.071, -12.083], [4.935, 10.071, -12.073], [0.142, 4.937, -12.027], [3.269, 4.947, -12.019], [6.369, 7.393, -10.892], [3.59, 7.463, -10.814], [1.675, 6.061, -10.773], [4.982, 5.772, -10.639], [1.804, 2.572, -10.548], [4.937, 3.413, -10.417], [1.684, 0.494, -10.29], [5.308, 0.09, -10.159], [3.236, 3.334, -9.436], [0.182, 5.476, -9.376], [3.442, 0.101, -9.381], [3.202, 5.391, -9.349], [0.407, 8.6, -9.364], [6.252, 2.433, -9.311], [2.798, 8.393, -9.231], [6.444, 0.072, -7.594], [6.453, 3.206, -7.507], [0.039, 5.186, -7.481], [3.22, 3.216, -7.496], [6.438, 8.497, -7.42], [3.222, 5.257, -7.376], [3.275, 8.442, -7.353], [3.284, 10.436, -7.351], [1.599, 0.617, -6.595], [4.891, 5.817, -6.549], [4.898, 0.649, -6.529], [1.604, 5.866, -6.508], [1.594, 2.601, -6.568], [4.841, 2.63, -6.536], [1.581, 7.849, -6.52], [4.893, 7.794, -6.504], [4.867, -0.008, -4.654], [4.859, 8.471, -4.651], [4.863, 5.226, -4.655], [4.855, 3.249, -4.675], [1.611, 0.011, -4.679], [1.617, 8.488, -4.658], [1.616, 5.215, -4.644], [1.618, 3.234, -4.697], [3.239, 7.846, -3.74], [3.239, 5.866, -3.74], [3.239, 2.62, -3.74], [3.239, 0.64, -3.74], [6.478, 7.846, -3.74], [6.478, 5.866, -3.74], [6.478, 2.62, -3.74], [6.478, 0.64, -3.74], [6.478, 0.008, -1.87], [6.478, 8.479, -1.87], [6.478, 5.233, -1.87], [6.478, 3.253, -1.87], [3.239, 0.008, -1.87], [3.239, 8.479, -1.87], [3.239, 5.233, -1.87], [3.239, 3.253, -1.87], [4.858, 7.846, -0.935], [4.858, 5.866, -0.935], [4.858, 2.62, -0.935], [4.858, 0.64, -0.935], [1.619, 7.846, -0.935], [1.619, 5.866, -0.935], [1.619, 2.62, -0.935], [1.619, 0.64, -0.935], [1.619, 0.008, 0.935], [1.619, 8.479, 0.935], [1.619, 5.233, 0.935], [1.619, 3.253, 0.935], [4.858, 0.008, 0.935], [4.858, 8.479, 0.935], [4.858, 5.233, 0.935], [4.858, 3.253, 0.935], [6.478, 7.846, 1.87], [6.478, 5.866, 1.87], [6.478, 2.62, 1.87], [6.478, 0.64, 1.87], [3.239, 7.846, 1.87], [3.239, 5.866, 1.87], [3.239, 2.62, 1.87], [3.239, 0.64, 1.87], [3.239, 0.008, 3.74], [3.239, 8.479, 3.74], [3.239, 5.233, 3.74], [3.239, 3.253, 3.74], [6.478, 0.008, 3.74], [6.478, 8.479, 3.74], [6.478, 5.233, 3.74], [6.478, 3.253, 3.74], [1.618, 7.841, 4.662], [1.621, 5.86, 4.678], [1.62, 2.615, 4.662], [1.618, 0.634, 4.68], [4.857, 7.841, 4.662], [4.859, 5.86, 4.678], [4.859, 2.615, 4.661], [4.857, 0.634, 4.68], [1.606, 10.434, 6.534], [4.871, 5.208, 6.53], [4.845, 10.434, 6.533], [1.632, 5.208, 6.531], [4.828, 8.455, 6.541], [1.649, 3.229, 6.542], [4.888, 3.229, 6.541], [1.589, 8.455, 6.542], [0.03, 2.589, 7.46], [3.27, 2.589, 7.46], [6.446, 7.816, 7.461], [3.208, 7.816, 7.461], [6.463, 0.607, 7.488], [3.225, 0.607, 7.487], [0.013, 5.833, 7.482], [3.252, 5.833, 7.482], [0.044, 5.173, 9.318], [3.284, 5.172, 9.318], [6.43, 10.399, 9.326], [3.192, 10.399, 9.325], [3.336, 3.199, 9.336], [0.095, 3.2, 9.337], [6.378, 8.426, 9.337], [3.142, 8.427, 9.337], [4.778, 7.813, 10.299], [1.539, 7.815, 10.295], [4.937, 2.585, 10.297], [1.698, 2.585, 10.292], [4.818, 0.59, 10.317], [1.58, 0.59, 10.314], [1.656, 5.818, 10.301], [4.895, 5.816, 10.306], [2.068, 5.188, 12.075], [5.31, 5.177, 12.077], [1.168, 10.4, 12.089], [4.397, 10.399, 12.09], [5.435, 3.276, 12.06], [2.197, 3.286, 12.051], [4.278, 8.501, 12.06], [1.039, 8.503, 12.057], [2.455, 6.237, 13.584], [5.696, 6.237, 13.581], [4.021, 1.022, 13.591], [0.796, 1.023, 13.591], [5.652, 2.429, 13.861], [2.414, 2.441, 13.847], [0.834, 7.651, 13.861], [4.068, 7.651, 13.868], [4.044, 3.659, 14.875], [0.802, 3.66, 14.878], [2.442, 8.887, 14.859], [5.681, 8.897, 14.862], [4.05, 10.385, 15.422], [0.808, 10.383, 15.424], [2.438, 5.173, 15.434], [5.675, 5.173, 15.418], [4.058, 6.548, 16.135], [0.814, 6.545, 16.143], [2.43, 1.317, 16.172], [5.669, 1.318, 16.156], [2.433, 7.934, 16.901], [5.673, 7.929, 16.898], [4.05, 2.711, 16.898], [0.813, 2.708, 16.895], [5.671, 4.173, 17.539], [2.431, 4.174, 17.538], [0.815, 9.418, 17.531], [4.049, 9.415, 17.533], [4.048, 5.583, 18.296], [0.815, 5.579, 18.302], [5.67, 0.333, 18.303], [2.433, 0.326, 18.327], [0.809, 1.794, 18.934], [4.053, 1.789, 18.935], [2.427, 7.019, 18.982], [5.678, 7.007, 18.965], [5.667, 3.218, 19.691], [2.433, 3.219, 19.669], [0.807, 8.453, 19.644], [4.061, 8.445, 19.653], [2.433, 9.846, 20.396], [5.672, 9.86, 20.413], [4.053, 4.645, 20.399], [0.81, 4.645, 20.395], [0.812, 0.887, 21.032], [4.048, 0.883, 21.028], [2.436, 6.097, 21.029], [5.675, 6.115, 21.021], [4.052, 7.479, 21.816], [0.813, 7.484, 21.82], [5.674, 2.253, 21.849], [2.428, 2.257, 21.831]]}}], "notes_on_the_results": {"notes": ["in cells 1 and 2 one or more of the contact's atoms have at least four O neighbours, as in their oxide, which the mixed layer's thickness can miss; the barrier is that of this reacted interface", "in cell 1 the two interfaces together hold much more O than the semiconductor's formula gives, as the search could add and remove atoms; a real contact with less O to draw on could have another barrier", "at electron barriers under 0.37 eV the Fermi level is inside r²SCAN's own conduction band, whose electrons may hold the barrier up", "a negative interface energy may mean that the two crystals gain by reacting, or may come from where a free chemical potential was put in its range. The barrier is that of the arrangements found, and another search could give a different one", "the search could add or remove atoms at the chemical potentials given, as if from a reservoir, and the interface energy includes what that gained; had the two crystals been their only source, with pure elements left over, the same cells would give 1.32 J/m², or less if those elements reacted in turn"]}, "run_times": ["structure search with the learned potential PET-MAD, 2 runs (105 to 203 atoms): 740 to 742 s each on 16 vCPUs (AMD EPYC).", "r²SCAN relaxation in our DFT code, 2 runs (105 to 203 atoms): 90 to 530 s each on 16 vCPUs (AMD EPYC, Intel Xeon).", "r²SCAN single point in our DFT code (105 atoms): 272 s on 16 vCPUs (AMD EPYC).", "r²SCAN single point in our DFT code (203 atoms): 288 s on 16 vCPUs (AMD EPYC)."]}